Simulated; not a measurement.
{"material": "amorphous SiO₂/largely crystalline HfO₂ with an oxide layer of 75% B and 25% Nb", "family": "dipole layers between amorphous silica and largely crystalline hafnia", "design": {"dopant": "Nb", "codopant": "B", "share": 75}, "added_cations_1e14_per_cm2": {"B": 5.44, "Nb": 1.81}, "method": "Learned potentials made this structure. NEP89 quenched the two films, and PET-MAD relaxed them, and then, with every mass set to 25 u, melted the middle of the stack at 5000 K, held it at 3200 K for 4.5 ps, cooled it to 1400 K in 9 ps and then to 100 K, and relaxed it. r²SCAN at 500 eV (PAW, Γ point, dipole correction) then relaxed it for up to 12 steps, towards 0.12 eV/Å. Atoms tagged 0 stayed where the potentials put them, and those tagged 2 moved as one body. The undoped stacks' and crystalline oxides' values were calculated beforehand in the DFT code, with the same PAW files. A threshold shift is the vacuum step of a blank, which is the same stack with a layer of HfO₂, less this stack's.", "check_against_measurements": "This method missed its check: for six elements, differences between mean shifts were 0.32 V off, where 0.25 was allowed and predicting no change gives 0.44. That supports a large change's direction, and not its size. The other quantities are unchecked. No measured shift was compared for B. No measured shift was compared for Nb.", "limits": "There is no silicon channel, gate metal or fixed charge, and the layer was put at the interface by hand. The potentials have no explicit long-range electrostatics. PET-MAD's energies favour large dipoles more than r²SCAN's do, so it probably exaggerates differences between layers. The slab's free faces can set its gap. The melt's height is fixed by an assumed volume for each oxide, which the added thickness mostly repeats.", "note": "This is one small glass. Its step scatters from glass to glass by 0.6 to 1.2 V, depending on the layer, so only the mean of many is a prediction. A state's shares are as the DFT code divides it among the atoms, and another division would give other shares.", "zero_of_the_shifts": "The blank only adds HfO₂ to HfO₂, which should shift nothing, yet its vacuum step lies 0.26 ± 0.05 V from that of the stack with no layer, for an unknown cause. So the zero of these shifts is unsure by about that much, and those from the blank were mostly more negative than the measured ones. This layer's mean shift is negative from the blank and positive from the stack with no layer, so the calculation doesn't show which way it moves a threshold.", "threshold_shift_of_all_cells_V": {"mean": -0.099, "standard_error": 0.079, "cells": 126, "mean_from_the_stack_with_no_layer": 0.168}, "r2SCAN": {"vacuum_step_hafnia_less_silica_eV": -0.307, "slab_gap_eV": 3.976, "highest_filled_state_shares": {"O": 0.95, "Si": 0.0, "Hf": 0.05, "Nb": 0.0, "B": 0.0}, "lowest_empty_state_shares": {"O": 0.33, "Si": 0.01, "Hf": 0.04, "Nb": 0.6, "B": 0.02}, "threshold_shift_V": -1.212, "largest_force_left_eV_per_angstrom": 0.091, "dopants": {"B": {"effective_coordination_number": 2.97, "oxygen_bond_angstrom": 1.372, "share_of_its_oxygens_on_Si": 0.31, "share_of_its_oxygens_on_Hf": 0.38}, "Nb": {"effective_coordination_number": 4.9, "oxygen_bond_angstrom": 1.937, "share_of_its_oxygens_on_Si": 0.09, "share_of_its_oxygens_on_Hf": 0.64}}, "Si_O_Si_bridges": 44, "oxygens_on_one_Si": 8, "O_O_bonds": 0}, "structure_from_the_learned_potentials": {"cell_angstrom": [10.5, 10.5, 29.0], "elements": "O Si O Si O O O Si O O Si Si O O Si Si O Si O Si O O O O O O Si O O Si Si O Si O O O O O O O O O Si O Si Si Si Si O O O O O O O O Si Si O O O O Si Si O O Si O O O O Si O O Hf O Hf O O O O O O O Hf Hf O Hf O O O O O O O O O O O Hf O Hf O O O Hf Hf O Hf O Hf O O O O Hf O O O O O Hf Hf Hf O Hf O Hf O O O O O Hf Hf O Hf Hf Hf O Hf O Hf O O O Nb B B O Nb O O B O O O B O O O B O B O O", "tags": "1001101011100111000101100011100111001000000110010111100010001011001111101211211111111112221221112222222121112221222121212221111122212112222111221111111111111111111111", "positions_angstrom": [[5.623, 1.06, 12.283], [8.084, 5.656, 6.597], [2.458, 1.23, 7.794], [0.788, 1.717, 11.841], [4.023, 6.081, 9.916], [4.621, 7.228, 5.502], [2.573, 3.138, 9.807], [8.967, 0.831, 7.182], [3.887, 7.275, 12.2], [5.703, 8.075, 10.334], [3.057, 3.442, 11.324], [7.81, 8.662, 6.799], [7.625, 8.585, 8.432], [8.32, 6.756, 10.516], [3.042, 6.346, 11.193], [6.607, 9.17, 9.569], [8.011, 5.58, 8.226], [2.859, 3.557, 5.764], [8.404, 7.239, 6.27], [7.982, 6.549, 12.078], [5.014, 1.647, 7.24], [1.556, 8.011, 16.444], [10.016, 2.752, 11.989], [6.356, 9.006, 6.167], [0.539, 3.223, 7.962], [4.599, 8.04, 7.966], [5.933, 2.356, 11.35], [9.2, 4.344, 10.152], [6.401, 6.631, 12.407], [5.016, 5.669, 5.916], [3.93, 6.607, 8.392], [7.478, 9.825, 10.833], [1.229, 7.393, 9.199], [2.631, 4.923, 11.798], [9.648, 1.973, 6.233], [4.716, 5.544, 7.494], [0.929, 0.997, 10.379], [10.43, 6.488, 8.95], [6.643, 5.344, 5.832], [5.637, 10.237, 8.756], [2.336, 6.854, 8.15], [2.965, 3.714, 7.376], [6.07, 1.26, 8.387], [7.373, 3.011, 11.737], [5.378, 7.796, 11.9], [10.417, 3.417, 6.443], [4.815, 8.59, 6.436], [8.669, 9.465, 11.903], [9.85, 0.458, 8.476], [9.93, 9.519, 10.925], [8.836, 10.361, 13.307], [2.193, 2.411, 12.217], [1.729, 7.145, 10.72], [3.967, 4.629, 5.17], [7.546, 1.38, 7.74], [0.984, 8.976, 9.041], [5.129, 9.332, 15.364], [3.644, 0.997, 6.651], [3.87, 9.921, 6.221], [9.304, 4.615, 6.212], [4.652, 3.324, 11.558], [1.226, 3.705, 5.461], [9.044, 5.792, 9.429], [8.809, 3.778, 11.624], [8.76, 9.914, 6.394], [3.258, 1.998, 5.405], [0.172, 10.236, 9.662], [5.56, 9.214, 12.623], [5.998, 2.095, 9.756], [8.639, 5.143, 12.557], [0.564, 0.567, 12.939], [2.073, 2.758, 8.328], [1.36, 2.552, 16.054], [3.196, 9.113, 22.009], [8.584, 8.343, 15.122], [8.907, 9.368, 16.677], [1.443, 7.999, 22.294], [1.533, 7.62, 20.07], [3.141, 2.284, 17.935], [1.488, 2.262, 20.048], [0.038, 8.204, 14.557], [8.404, 7.793, 20.234], [4.891, 2.614, 20.222], [2.709, 5.229, 17.488], [3.373, 1.349, 19.729], [3.272, 6.155, 19.637], [4.673, 10.215, 16.699], [10.194, 0.086, 23.397], [8.443, 4.183, 23.823], [4.942, 4.183, 23.83], [8.632, 6.493, 15.81], [8.445, 1.377, 23.772], [1.446, 9.437, 23.821], [4.86, 7.834, 20.182], [6.358, 2.346, 17.699], [1.536, 4.974, 19.758], [10.193, 9.113, 22.008], [8.442, 9.435, 23.823], [4.943, 6.626, 23.773], [3.195, 5.333, 23.399], [10.191, 1.336, 21.812], [3.196, 0.082, 23.4], [1.441, 6.627, 23.766], [8.403, 2.636, 20.222], [1.44, 1.379, 23.77], [9.959, 1.368, 19.671], [10.311, 6.147, 19.696], [10.131, 7.568, 18.31], [6.694, 0.084, 23.399], [3.196, 3.863, 22.008], [8.442, 2.748, 22.297], [1.733, 0.311, 15.731], [6.69, 3.864, 22.01], [3.195, 1.336, 21.817], [4.944, 9.434, 23.826], [1.336, 3.567, 18.076], [6.688, 6.587, 21.817], [1.787, 6.513, 14.784], [6.691, 9.115, 22.007], [8.118, 0.32, 19.314], [10.193, 6.585, 21.813], [8.442, 7.998, 22.297], [6.692, 5.332, 23.401], [1.408, 8.706, 18.355], [5.008, 5.334, 19.701], [8.636, 9.038, 18.597], [6.759, 5.809, 17.669], [4.808, 9.088, 18.567], [1.446, 4.185, 23.823], [3.195, 6.586, 21.816], [4.947, 1.377, 23.775], [2.862, 10.059, 18.872], [8.445, 6.624, 23.767], [3.342, 1.392, 16.161], [6.639, 6.526, 19.591], [10.195, 3.861, 22.008], [4.944, 7.996, 22.298], [1.445, 2.747, 22.296], [10.195, 5.333, 23.396], [4.254, 5.184, 15.261], [6.659, 1.753, 19.599], [5.228, 0.241, 19.55], [4.943, 2.746, 22.3], [6.692, 1.338, 21.815], [6.665, 8.332, 18.348], [10.087, 1.107, 15.008], [3.164, 6.482, 16.117], [10.003, 0.51, 13.794], [5.264, 10.482, 13.03], [8.122, 3.542, 16.658], [8.481, 5.269, 17.246], [6.034, 3.712, 15.72], [10.377, 5.023, 17.795], [4.738, 3.899, 15.337], [8.506, 8.0, 12.702], [3.422, 7.553, 18.046], [4.664, 0.046, 14.276], [1.034, 7.624, 15.211], [3.982, 2.823, 15.016], [6.656, 8.966, 15.118], [0.05, 10.037, 19.006], [6.784, 3.153, 16.71], [8.448, 5.402, 19.373], [0.832, 1.358, 15.622], [4.261, 7.973, 15.462], [10.286, 2.373, 18.1]]}, "structure_after_r2SCAN": {"cell_angstrom": [10.5, 10.5, 29.0], "elements": "O Si O Si O O O Si O O Si Si O O Si Si O Si O Si O O O O O O Si O O Si Si O Si O O O O O O O O O Si O Si Si Si Si O O O O O O O O Si Si O O O O Si Si O O Si O O O O Si O O Hf O Hf O O O O O O O Hf Hf O Hf O O O O O O O O O O O Hf O Hf O O O Hf Hf O Hf O Hf O O O O Hf O O O O O Hf Hf Hf O Hf O Hf O O O O O Hf Hf O Hf Hf Hf O Hf O Hf O O O Nb B B O Nb O O B O O O B O O O B O B O O", "tags": "1001101011100111000101100011100111001000000110010111100010001011001111101211211111111112221221112222222121112221222121212221111122212112222111221111111111111111111111", "positions_angstrom": [[5.66, 1.076, 12.218], [8.084, 5.656, 6.597], [2.458, 1.23, 7.794], [0.789, 1.718, 11.833], [4.018, 6.079, 9.912], [4.621, 7.228, 5.502], [2.569, 3.146, 9.802], [8.967, 0.831, 7.182], [3.892, 7.289, 12.183], [5.722, 8.06, 10.319], [3.058, 3.445, 11.324], [7.81, 8.662, 6.799], [7.625, 8.585, 8.432], [8.313, 6.762, 10.508], [3.043, 6.346, 11.198], [6.608, 9.173, 9.565], [8.011, 5.58, 8.226], [2.859, 3.557, 5.764], [8.404, 7.239, 6.27], [7.979, 6.564, 12.073], [5.014, 1.647, 7.24], [1.414, 8.172, 16.375], [10.026, 2.764, 11.963], [6.356, 9.006, 6.167], [0.539, 3.223, 7.962], [4.599, 8.04, 7.966], [5.944, 2.387, 11.323], [9.217, 4.355, 10.143], [6.398, 6.631, 12.401], [5.016, 5.669, 5.916], [3.93, 6.607, 8.392], [7.476, 9.864, 10.795], [1.229, 7.393, 9.202], [2.626, 4.923, 11.798], [9.648, 1.973, 6.233], [4.716, 5.544, 7.494], [0.936, 0.993, 10.37], [10.43, 6.488, 8.95], [6.643, 5.344, 5.832], [5.637, 10.237, 8.756], [2.336, 6.854, 8.15], [2.965, 3.714, 7.376], [6.07, 1.26, 8.387], [7.382, 3.045, 11.703], [5.385, 7.803, 11.891], [10.417, 3.417, 6.443], [4.815, 8.59, 6.436], [8.647, 9.493, 11.876], [9.85, 0.458, 8.476], [9.917, 9.515, 10.909], [8.783, 10.42, 13.255], [2.201, 2.398, 12.203], [1.729, 7.141, 10.718], [3.967, 4.629, 5.17], [7.546, 1.38, 7.74], [0.984, 8.976, 9.041], [5.009, 9.462, 15.302], [3.644, 0.997, 6.651], [3.87, 9.921, 6.221], [9.304, 4.615, 6.212], [4.654, 3.343, 11.535], [1.226, 3.705, 5.461], [9.043, 5.8, 9.431], [8.824, 3.799, 11.619], [8.76, 9.914, 6.394], [3.258, 1.998, 5.405], [0.171, 10.235, 9.662], [5.572, 9.24, 12.56], [5.995, 2.127, 9.728], [8.658, 5.166, 12.546], [0.53, 0.569, 12.916], [2.073, 2.758, 8.328], [1.243, 2.699, 16.0], [3.025, 9.292, 21.937], [8.478, 8.509, 15.071], [8.789, 9.538, 16.612], [1.272, 8.178, 22.222], [1.377, 7.816, 19.994], [3.004, 2.491, 17.902], [1.319, 2.45, 19.979], [-0.07, 8.396, 14.475], [8.243, 7.98, 20.157], [4.724, 2.789, 20.149], [2.535, 5.416, 17.457], [3.215, 1.521, 19.675], [3.109, 6.346, 19.586], [4.558, 10.374, 16.612], [10.023, 0.265, 23.325], [8.272, 4.362, 23.751], [4.771, 4.362, 23.758], [8.517, 6.665, 15.743], [8.274, 1.557, 23.7], [1.275, 9.616, 23.749], [4.685, 8.026, 20.109], [6.182, 2.531, 17.608], [1.373, 5.159, 19.73], [10.022, 9.292, 21.936], [8.272, 9.614, 23.751], [4.772, 6.805, 23.701], [3.024, 5.512, 23.327], [10.02, 1.515, 21.74], [3.025, 0.262, 23.328], [1.27, 6.806, 23.694], [8.23, 2.819, 20.141], [1.269, 1.558, 23.697], [9.786, 1.551, 19.596], [10.151, 6.337, 19.638], [9.975, 7.744, 18.236], [6.523, 0.263, 23.327], [3.025, 4.043, 21.936], [8.271, 2.927, 22.225], [1.633, 0.455, 15.688], [6.519, 4.043, 21.938], [3.024, 1.516, 21.745], [4.773, 9.613, 23.754], [1.182, 3.742, 18.061], [6.517, 6.766, 21.745], [1.649, 6.672, 14.722], [6.52, 9.294, 21.935], [7.947, 0.517, 19.196], [10.022, 6.765, 21.741], [8.271, 8.178, 22.225], [6.521, 5.511, 23.329], [1.235, 8.899, 18.281], [4.847, 5.534, 19.626], [8.472, 9.222, 18.528], [6.622, 5.968, 17.602], [4.651, 9.266, 18.502], [1.276, 4.364, 23.751], [3.024, 6.766, 21.743], [4.776, 1.556, 23.703], [2.7, 10.258, 18.751], [8.274, 6.804, 23.695], [3.212, 1.57, 16.163], [6.484, 6.707, 19.518], [10.024, 4.04, 21.936], [4.773, 8.175, 22.226], [1.274, 2.927, 22.224], [10.024, 5.512, 23.324], [4.078, 5.317, 15.255], [6.493, 1.94, 19.521], [5.059, 0.422, 19.47], [4.772, 2.925, 22.228], [6.521, 1.517, 21.743], [6.504, 8.506, 18.27], [10.001, 1.242, 14.924], [3.006, 6.658, 16.088], [9.949, 0.573, 13.751], [5.251, 10.509, 12.954], [7.99, 3.71, 16.608], [8.345, 5.441, 17.186], [5.924, 3.9, 15.618], [10.221, 5.19, 17.768], [4.607, 4.053, 15.285], [8.466, 8.037, 12.662], [3.266, 7.73, 17.972], [4.574, 0.102, 14.144], [0.91, 7.791, 15.132], [3.882, 2.945, 14.972], [6.539, 9.09, 15.073], [-0.118, 10.211, 18.958], [6.645, 3.331, 16.625], [8.289, 5.586, 19.311], [0.733, 1.501, 15.562], [4.125, 8.116, 15.403], [10.144, 2.542, 18.02]]}, "run_times": ["melt and quench of 2 cells with the learned potential PET-MAD, 64 runs (166 atoms): 2,622 to 7,358 s each on 4 vCPUs (AMD EPYC, Intel Xeon).", "r²SCAN relaxation, 128 runs (166 atoms): 108 to 1,376 s each on 16 vCPUs (AMD EPYC, Intel Xeon).", "HSE06 single point, 4 runs (166 atoms): 600 to 848 s each on 16 vCPUs (AMD EPYC, Intel Xeon)."]}